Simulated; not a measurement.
{"property": "binding of a point defect to a dislocation", "host": "Ge", "host_structure": "diamond-cubic", "dislocation": "90° Shockley partial", "burgers_vector": "1/6⟨112⟩, 2.32 Å long", "line": "⟨110⟩", "glide_plane": "{111}", "form": "glide set, with the double-period reconstruction", "defect": "interstitial Pd", "series": ["Interstitials at the 90° Shockley partial (double period) in Ge, by defect", "Interstitial Pd at the dislocations of Ge, by dislocation", "Interstitial Pd at the 90° Shockley partial (double period) in diamond-cubic elements, by host"], "definition": "The defect's energy in the perfect crystal less that at its best place found at the core, each over the same cell without it, so that a positive value means attraction. The defect is defined by the atoms added and removed, and may take any shape. The main value has the Fermi level at the middle of each method's own gap, and on each side the charge that HSE06 makes stable there, among those found. The cores' own bands keep their filling.", "cell": "A periodic cell of 576 atoms, 16.1 Å long along the line, has two straight dislocations of opposite sign, joined by a ribbon of intrinsic stacking fault. Each lies 20 Å from the nearest other, and the cell was strained to cancel its mean stress, except along the line. One dislocation takes the defect.", "method": "Plane-wave PAW DFT in our DFT code, at 0 K, with no vibrations or spin–orbit coupling. Every run has a cutoff of 330 eV (the middle of its fade, and below the program's default for many elements), with our DFT code's larger frozen core for Ge, and Gaussian smearing of 0.01 eV. r²SCAN relaxed the structures, at its own lattice. The values in HSE06 and a dielectric-dependent r²SCAN hybrid (5.6% exact exchange, which is 1/ε∞ in r²SCAN) are single points on those. Each supercell's energy follows our DFT code's search for lower electronic states, magnetic ones included. The reference is a perfect supercell of 576 atoms with the same length along the line. Forces are under 0.02 eV/Å, at the k-point (¼, ¼, ¼). Charged cells have Kumagai and Oba's correction, with r²SCAN's static permittivity (a mean of 17.7), and the two cells are aligned by the potential at the atoms farthest from the cores. A charge counts only where our own test finds its carriers bound to the defect, and not spread through the cell or along a core. A carrier that only a hybrid's own relaxation would trap is missed.", "search": "At the core the learned potential PET-MAD made 96 relaxations, from unlike hollows and other places and from random leaps. At each charge of the main search another learned potential relaxed 76 starts. In 40 more in all, the interstitial had changed places with a near atom. DFT relaxed 6 structures: the lowest of those, and at other charges its own lowest. The perfect crystal was searched likewise, with 5 in DFT.", "known_errors": "This kind of calculation missed its small check against measurements. In Si, r²SCAN binds neutral O 44% and neutral B 90% more strongly than measured, and neutral Au 53% more weakly, though measurements average over sites. A weaker check of sites, mostly against images of nitride alloys, passed with 9 of 10: in eight cases in GaN, AlN and diamond (four from one experiment) r²SCAN puts the solute on the observed side of the core, as its size alone would, and in GaN it picks the dislocation that gathers more Al, but not the one that gathers more Mg. Binding energies in other hosts, and the charge levels, are unchecked. In 15 repeats, a cell with 1.8 times the atoms changed r²SCAN's binding by 0.025 eV (3%) on average, and by up to 0.08 eV (20%) for a charged dopant in GaAs. In 5, a longer line changed it by 0.016 eV (1%) on average. In 29 random cases, two searches from different seeds, one twice as wide and neither with exchanges of atoms, gave main values within 0.05 eV in 25. For a vacancy and an interstitial in SiC they differed by 0.6 and 0.7 eV (19 and 66%). In 6 cases the energy at some charge differed by over 0.1 eV, so the other charges and the levels are less sure. On 67 bindings in 14 semiconductors, r²SCAN in VASP differed by 0.024 eV (2%) on average, and at most by 0.18 eV (43%), for Cu in InP. That leaves out five in which VASP ended in another spin state, and those in which it gave no value. In 58 tests of r²SCAN, PBEsol and RPBE on small cells, these settings gave forces within 0.5% of those at 600 eV with the default cores.", "doubts": ["Some of these results are doubtful; see the notes after them."], "charge": {"at_the_core": 0, "in_the_perfect_crystal": 0}, "binding_energy_eV": {"r²SCAN": 0.87, "HSE06": 0.84, "dielectric-dependent r²SCAN hybrid": 0.86}, "agreement": "All find attraction. They span 0.03 eV, or 4% of their mean size.", "by_charge": {"+2": {"r²SCAN at the core": "leaves holes in a band", "r²SCAN in the perfect crystal": "leaves holes in a band"}, "0": {"r²SCAN at the core": "6 Ge at 2.47–2.96 Å, 0.0 μB", "r²SCAN in the perfect crystal": "6 Ge at 2.47–2.55 Å, 0.0 μB", "binding_eV": {"r²SCAN": 0.87, "HSE06": 0.84}}, "−2": {"r²SCAN at the core": "not calculated", "r²SCAN in the perfect crystal": "leaves electrons in a band"}}, "charge_levels": {"about": "Transitions between the charges that count, in eV above the perfect crystal's valence edge, so with no shallow, hydrogen-like ones. HSE06 has only the charges that r²SCAN makes stable in or near its gap, at the core or in the crystal. The core's are given only within the window in which the clean core stays neutral, as judged by the clean array's bands and by opening a bond to trap two carriers.", "r²SCAN": {"crystal's_gap": 0.34, "in_the_perfect_crystal": "none found", "window": [0.02, 0.24], "at_the_core": "none found", "binding_eV_with_the_Fermi_level_at_the_window's_ends": [0.87, 0.87]}, "HSE06": {"crystal's_gap": 0.77, "in_the_perfect_crystal": "none found", "window": [0.04, 0.61], "at_the_core": "none found", "binding_eV_with_the_Fermi_level_at_the_window's_ends": [0.84, 0.84]}}, "by_place": {"about": "r²SCAN's binding at each unlike place that it relaxed, with the charge 0 there and in the perfect crystal.", "columns": ["x from the core's middle (Å)", "y", "the clean site's volume (% over the crystal's)", "nearest atoms", "binding (eV)"], "rows": [[1.7, -0.1, 2.1, "6 Ge at 2.47–2.96 Å", 0.87], [1.8, 1.3, 4.8, "6 Ge at 2.52–2.80 Å", 0.83], [-1.4, 0.0, 2.1, "6 Ge at 2.47–2.96 Å", 0.77], [-1.7, 1.2, 4.9, "6 Ge at 2.50–2.77 Å", 0.71], [-1.0, -0.7, 2.0, "5 Ge at 2.42–2.72 Å", 0.67]]}, "structures_in_r²SCAN": {"about": "Of the main states. Atoms are given in Å from the guest, with z along the line, and at the core y normal to {111}. The crystal's nearest neighbours are 2.46 Å apart. An interstitial's clean site is the six nearest atoms of the clean cell. A Löwdin charge depends on its basis, and suits only a comparison of the two places.", "clean_core": {"period_ang": 8.03, "in_8.03_ang_of_line": {"rings_of_3_4_5_or_7_atoms": {"5": 4, "7": 8}, "atoms_without_their_four_usual_neighbours": {}}, "shortest_and_longest_bonds_ang": {"Ge–Ge": [2.4, 2.58]}, "least_and_greatest_bond_angle_deg": [94, 134]}, "at_the_core": {"ang_from_the_core's_middle": 1.7, "side": "level with its middle", "clean_site's_Voronoi_volume_percent_over_the_crystal's": 2.1, "electron's_potential_energy_at_the_clean_site_over_the_far_atoms'_eV": 0.02, "nearest_atoms": "6 Ge at 2.47–2.96 Å", "host_atoms_that_moved_over_0.3_bonds": 0, "Lowdin_charge_e": 0.33, "moment_added_to_the_cell_muB": 0.0, "atoms": ["Pd 0.00 0.00 0.00", "Ge 2.41 0.51 0.21", "Ge 1.26 -0.58 -2.05", "Ge -2.19 -0.64 1.13", "Ge -2.19 0.43 -1.34", "Ge 1.51 -0.35 2.32", "Ge -0.80 0.47 2.81", "Ge -0.99 -0.60 -3.20", "Ge -1.61 -2.96 0.51", "Ge 2.10 2.96 0.32", "Ge -1.67 2.85 -1.60", "Ge 1.79 -2.93 -1.70", "Ge -1.42 2.87 2.46", "Ge 0.78 3.63 -1.67", "Ge 1.77 -2.82 2.35", "Ge -0.47 -3.77 -1.54"]}, "in_the_perfect_crystal": {"nearest_atoms": "6 Ge at 2.47–2.55 Å", "host_atoms_that_moved_over_0.3_bonds": 0, "Lowdin_charge_e": 0.37, "moment_added_to_the_cell_muB": 0.0, "relaxation_volume_from_the_cell's_pressure_ang3": 15.0, "atoms": ["Pd 0.00 0.00 0.00", "Ge 0.42 -1.16 2.14", "Ge 0.42 -1.16 -2.14", "Ge -0.82 2.33 0.00", "Ge 0.40 1.41 2.08", "Ge 0.40 1.41 -2.08", "Ge 1.60 -1.98 0.00", "Ge -3.02 -1.07 0.00", "Ge -1.92 -1.93 2.05", "Ge -3.10 1.41 0.00", "Ge -1.92 -1.93 -2.05", "Ge 2.72 2.20 2.02", "Ge 2.72 2.20 -2.02", "Ge 3.88 -1.10 0.00", "Ge 3.85 1.36 0.00"]}}, "notes_on_the_results": {"doubts": ["Our DFT code warned of gap_may_close in HSE06 and the dielectric-dependent r²SCAN hybrid."]}, "run_times": ["r²SCAN relaxation of the host alone in the dipole's cell, with a search for lower electronic states, in our DFT code (576 atoms): 376 s on 32 vCPUs (AMD EPYC).", "a search of a defect's sites and shapes, with the learned potential PET-MAD, 2 runs (576 atoms): 437 to 475 s each on 16 vCPUs (AMD EPYC).", "r²SCAN relaxation of the defect in the dipole's cell, with a search for lower electronic states, in our DFT code, 6 runs (577 atoms): 41 to 47 s each on one H100.", "relaxations with a learned potential, and not DFT, 8 runs (577 atoms): 4 to 20 s each on one shared H100.", "HSE06 single point of the defect in the dipole's cell, with a search for lower electronic states, in our DFT code, 2 runs (577 atoms): 59 to 61 s each on one H100.", "HSE06 single point of the host alone in the dipole's cell, with a search for lower electronic states, in our DFT code (576 atoms): 48 s on one H200.", "r²SCAN relaxation of carriers that the clean core traps, in the dipole's cell, with a search for lower electronic states, in our DFT code, 2 runs (576 atoms): 417 to 443 s each on 32 vCPUs (AMD EPYC).", "dielectric-dependent r²SCAN hybrid single point of the defect in the dipole's cell, with a search for lower electronic states, in our DFT code (577 atoms): 74 s on one H100.", "dielectric-dependent r²SCAN hybrid single point of the host alone in the dipole's cell, with a search for lower electronic states, in our DFT code (576 atoms): 61 s on one H200.", "r²SCAN relaxation of the host alone in the perfect supercell, with a search for lower electronic states, in our DFT code (576 atoms): 359 s on 32 vCPUs (AMD EPYC).", "r²SCAN relaxation of the defect in the perfect supercell, with a search for lower electronic states, in our DFT code, 5 runs (577 atoms): 41 to 51 s each on one H100.", "HSE06 single point of the defect in the perfect supercell, with a search for lower electronic states, in our DFT code (577 atoms): 58 s on one H100.", "HSE06 single point of the host alone in the perfect supercell, with a search for lower electronic states, in our DFT code (576 atoms): 46 s on one H200.", "dielectric-dependent r²SCAN hybrid single point of the defect in the perfect supercell, with a search for lower electronic states, in our DFT code (577 atoms): 70 s on one H100.", "dielectric-dependent r²SCAN hybrid single point of the host alone in the perfect supercell, with a search for lower electronic states, in our DFT code (576 atoms): 62 s on one H200."]}